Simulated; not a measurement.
{"material": "La₀.₅Bi₀.₅GaO₃/Sr₀.₅Ca₀.₅TiO₃ on La₀.₅Bi₀.₅GaO₃(001)", "family": "junctions of perovskite oxides", "design": {"substrate": "La0.5Bi0.5GaO3", "face": "001", "first": "La0.5Bi0.5GaO3", "second": "Sr0.5Ca0.5TiO3"}, "junction": "La₀.₅Bi₀.₅GaO₃/Sr₀.₅Ca₀.₅TiO₃ on La₀.₅Bi₀.₅GaO₃(001)", "structure": "perovskite", "substrate": "La₀.₅Bi₀.₅GaO₃", "face": "(001)", "method": {"program": "dft", "version": "0.2.0 for most permittivities and relaxations of superlattices", "settings": "PAW at 520 eV. Each layer is relaxed in r²SCAN as a strained bulk crystal. Its band edges are those of a dielectric-dependent hybrid, which is PBE0 with its share of exact exchange set once to the inverse of the layer's electronic permittivity in r²SCAN. r²SCAN adds the shifts from a finer k-mesh and from spin–orbit coupling. The potentials at the atoms of an r²SCAN superlattice line up the two layers, whose middles are held while the interfaces relax, and the barriers are the mean of its two interfaces'."}, "check_against_measurements": {"summary": "The barrier for holes was compared with five measured junctions (Schafranek et al., 2011; Treske et al., 2015; Baniecki et al., 2017; Kim et al., 2019; Hoffmann et al., 2026), which are too few for a verdict. Two of the five are photoemission values that their authors think 0.3 and 0.4 eV too small, and two more junctions were left out since laboratories disagree. Its mean error was 0.58 eV in a value, more than the measured values' mean size of 0.34 eV, and 0.43 eV in a change between two junctions, which beats predicting no change (0.73 eV) only through one of the five. Two barriers calculated as 1.1 eV were measured as 0.16 and 0.30 eV, and one calculated as −0.54 eV as 0.15 eV. HSE06, which hadn't been chosen beforehand, did better on the same five, with 0.37 eV in a value and 0.16 eV in a change. The barrier for electrons did worse than predicting no change, with a mean error of 1.2 eV on six junctions, whose values were derived from valence offsets and gaps, or from tunnelling fits that their authors call underestimates (Kim et al., 2017 and 2019; Cho et al., 2021). Alloys and the gaps are unchecked.", "properties": {"barrier for holes": {"bar": "missed, with too few cases, an error in a change of 0.43 eV, against a bar of 0.35 and 0.73 for predicting no change, and an error in a value of 0.58 eV, against a bar of 0.17", "least_change_taken_as_resolved": "0.75 eV"}}, "failed": {"barrier for electrons": "an error in a change of 0.83 eV, against a bar of 0.13 and 0.27 for predicting no change"}}, "warnings": "An alloy is one small ordered cell, the interfaces are undoped, and the atoms don't vibrate. Whether a layer could be grown, or would relax its strain, separate or take another structure, is untested. Each bulk layer keeps a centre of inversion, so a ferroelectric is calculated unpolarised. The superlattice's free planes can polarise. In five junctions with a titanate, barring their moves in the plane changed the r²SCAN line-up by up to 0.05 eV. Relaxed in the DFT code's r²SCAN, eleven alloys' lattice constants lay from 0.1% below to 0.8% above the interpolated ones, so an alloy's strains can be out by that much. Two B cations in equal amounts are in rock-salt order, whose gap may be far from a random alloy's. The layers share an AO plane at one interface and a BO₂ plane at the other, and the barriers are the mean of the two. Those planes leave no charge even where the cations' valences differ, so any electron gas is left out.", "definitions": "The barrier for electrons is the second layer's conduction edge less the first's, and that for holes is the first's valence edge less the second's. Of the four methods, the last is the result, and the only one that the check against measurements speaks of. The substrate only sets the lattice in the plane. Strain is positive under tension, against a lattice that in an alloy is interpolated linearly between calculated ones.", "barriers_from_the_first_layer_into_the_second_eV": {"r²SCAN": {"electrons": -1.768, "holes": 0.4}, "HSE06": {"electrons": -1.567, "holes": 0.529}, "dielectric-dependent hybrid": {"electrons": -1.647, "holes": 0.436}, "that hybrid with spin–orbit coupling": {"electrons": -0.885, "holes": 0.432}}, "calculated_alignment": "staggered (type II)", "layers": [{"material": "La₀.₅Bi₀.₅GaO₃", "is_an_ordered_model_of_an_alloy": true, "strains_along_the_cell_vectors_in_the_plane_percent": [0.0, 0.0], "principal_strains_in_the_plane_percent": [0.0, 0.0], "strain_along_the_growth_percent": 0.23, "mean_bonds_A": {"Ga–O": 1.99}, "mean_B_O_B_angles_degrees": {"in the plane": 155.5, "across the plane": 155.4}, "electronic_permittivity_r2scan": 5.34, "share_of_exact_exchange": 0.187, "orbitals_of_the_edges_r2scan": {"valence": {"O 2p": 0.841, "La 4f": 0.006, "Bi 6s": 0.134}, "conduction": {"O 2s": 0.064, "O 2p": 0.128, "Ga 4p": 0.022, "La 5d": 0.074, "La 4f": 0.077, "Bi 6p": 0.629}}, "gap_eV": {"r²SCAN": 3.845, "HSE06": 4.605, "dielectric-dependent hybrid": 4.843, "that hybrid with spin–orbit coupling": 4.082}, "structure_before_relaxing_A": {"symbols": ["O", "O", "O", "O", "O", "O", "O", "O", "O", "O", "O", "O", "Ga", "Ga", "Ga", "Ga", "La", "Bi", "La", "Bi"], "cell": [[5.497, 0.0, 0.0], [0.0, 5.497, 0.0], [0.0, 0.0, 7.774]], "positions": [[1.236825, 1.511675, -0.194348], [3.985325, 1.236825, 0.194348], [1.511675, 4.260175, -0.194348], [4.260175, 3.985325, 0.194348], [0.274852, 0.0, 1.9435], [2.473648, 2.7485, 1.9435], [1.236825, 1.511675, 4.081348], [3.985325, 1.236825, 3.692652], [1.511675, 4.260175, 4.081348], [4.260175, 3.985325, 3.692652], [-0.274852, 0.0, 5.8305], [3.023352, 2.7485, 5.8305], [0.0, 0.0, 0.0], [2.7485, 2.7485, 0.0], [0.0, 0.0, 3.887], [2.7485, 2.7485, 3.887], [2.7485, 0.0, 1.9435], [0.0, 2.7485, 1.9435], [2.7485, 0.0, 5.8305], [0.0, 2.7485, 5.8305]]}, "structure_after_relaxing_A": {"symbols": ["O", "O", "O", "O", "O", "O", "O", "O", "O", "O", "O", "O", "Ga", "Ga", "Ga", "Ga", "La", "Bi", "La", "Bi"], "cell": [[5.497, 0.0, 0.0], [0.0, 5.497, 0.0], [0.0, 0.0, 7.791806]], "positions": [[1.163069, 1.584994, 7.469744], [3.906419, 1.161682, 0.267566], [1.590581, 4.335318, 7.524239], [4.333931, 3.912006, 0.322061], [0.373529, 0.149759, 1.947951], [2.302505, 2.785338, 1.947951], [1.163069, 1.584994, 4.217964], [3.906419, 1.161682, 3.628336], [1.590581, 4.335318, 4.163469], [4.333931, 3.912006, 3.573842], [5.123471, -0.149759, 5.843854], [3.194495, 2.711662, 5.843854], [-0.0, -0.0, 0.0], [2.7485, 2.7485, 0.0], [-0.0, -0.0, 3.895903], [2.7485, 2.7485, 3.895903], [2.793052, -0.176911, 1.947951], [-0.011001, 2.513268, 1.947951], [2.703948, 0.176911, 5.843854], [0.011001, 2.983732, 5.843854]]}}, {"material": "Sr₀.₅Ca₀.₅TiO₃", "is_an_ordered_model_of_an_alloy": true, "strains_along_the_cell_vectors_in_the_plane_percent": [0.64, 0.64], "principal_strains_in_the_plane_percent": [0.64, 0.64], "strain_along_the_growth_percent": -0.22, "mean_bonds_A": {"Ti–O": 1.962}, "mean_B_O_B_angles_degrees": {"in the plane": 163.3, "across the plane": 161.2}, "electronic_permittivity_r2scan": 5.67, "share_of_exact_exchange": 0.176, "orbitals_of_the_edges_r2scan": {"valence": {"O 2p": 0.994}, "conduction": {"O 2p": 0.025, "Ti 3d": 0.975}}, "gap_eV": {"r²SCAN": 2.477, "HSE06": 3.566, "dielectric-dependent hybrid": 3.633, "that hybrid with spin–orbit coupling": 3.629}, "structure_before_relaxing_A": {"symbols": ["O", "O", "O", "O", "O", "O", "O", "O", "O", "O", "O", "O", "Ti", "Ti", "Ti", "Ti", "Sr", "Ca", "Sr", "Ca"], "cell": [[5.497, 0.0, 0.0], [0.0, 5.497, 0.0], [0.0, 0.0, 7.695451]], "positions": [[1.236825, 1.511675, -0.192372], [3.985325, 1.236825, 0.192372], [1.511675, 4.260175, -0.192372], [4.260175, 3.985325, 0.192372], [0.27487, 0.0, 1.923863], [2.47363, 2.7485, 1.923863], [1.236825, 1.511675, 4.040098], [3.985325, 1.236825, 3.655353], [1.511675, 4.260175, 4.040098], [4.260175, 3.985325, 3.655353], [-0.27487, 0.0, 5.771588], [3.02337, 2.7485, 5.771588], [0.0, 0.0, 0.0], [2.7485, 2.7485, 0.0], [0.0, 0.0, 3.847725], [2.7485, 2.7485, 3.847725], [2.7485, 0.0, 1.923863], [0.0, 2.7485, 1.923863], [2.7485, 0.0, 5.771588], [0.0, 2.7485, 5.771588]]}, "structure_after_relaxing_A": {"symbols": ["O", "O", "O", "O", "O", "O", "O", "O", "O", "O", "O", "O", "Ti", "Ti", "Ti", "Ti", "Sr", "Ca", "Sr", "Ca"], "cell": [[5.497, 0.0, 0.0], [0.0, 5.497, 0.0], [0.0, 0.0, 7.70811]], "positions": [[1.215135, 1.533829, 7.404464], [3.987871, 1.239047, 0.034351], [1.509129, 4.257953, 7.673759], [4.281865, 3.963171, 0.303646], [0.20277, 0.241732, 1.927028], [2.465776, 2.592438, 1.927028], [1.215135, 1.533829, 4.157701], [3.987871, 1.239047, 3.819704], [1.509129, 4.257953, 3.888406], [4.281865, 3.963171, 3.550409], [5.29423, -0.241732, 5.781083], [3.031224, 2.904562, 5.781083], [-0.0, 0.0, -0.0], [2.7485, 2.7485, -0.0], [-0.0, 0.0, 3.854055], [2.7485, 2.7485, 3.854055], [2.787889, -0.054931, 1.927028], [0.045407, 2.668527, 1.927028], [2.709111, 0.054931, 5.781083], [-0.045407, 2.828473, 5.781083]]}}], "superlattice": {"thicknesses_A": {"La₀.₅Bi₀.₅GaO₃": 21.4, "Sr₀.₅Ca₀.₅TiO₃": 25.1}, "atoms_held": [1, 3, 6, 8, 11, 14, 17, 20, 23, 26, 29, 31, 34, 36, 39, 42, 45, 48, 51, 53, 56, 59, 63, 66, 70, 73, 76, 79, 82, 85, 89, 92, 95, 98, 102, 105, 108, 111, 115, 118], "structure_before_relaxing_A": {"symbols": ["O", "O", "O", "O", "O", "O", "O", "O", "O", "O", "O", "O", "O", "O", "O", "O", "O", "O", "O", "O", "O", "O", "O", "O", "O", "O", "O", "O", "O", "O", "O", "O", "O", "Ga", "Ga", "Ga", "Ga", "Ga", "Ga", "Ga", "Ga", "Ga", "Ga", "Ga", "La", "La", "La", "Bi", "Bi", "Bi", "La", "La", "Bi", "Bi", "Bi", "O", "O", "O", "O", "O", "O", "O", "O", "O", "O", "O", "O", "O", "O", "O", "O", "O", "O", "O", "O", "O", "O", "O", "O", "O", "O", "O", "O", "O", "O", "O", "O", "O", "O", "O", "O", "O", "O", "O", "Ti", "Ti", "Ti", "Ti", "Ti", "Ti", "Ti", "Ti", "Ti", "Ti", "Ti", "Ti", "Ti", "Sr", "Sr", "Sr", "Ca", "Ca", "Ca", "Sr", "Sr", "Sr", "Sr", "Ca", "Ca", "Ca"], "cell": [[5.497, 0.0, 0.0], [0.0, 5.497, 0.0], [0.0, 0.0, 46.478824]], "positions": [[1.163069, 1.584994, 46.156762], [1.163069, 1.584994, 7.469744], [1.163069, 1.584994, 15.26155], [3.906419, 1.161682, 8.059372], [3.906419, 1.161682, 15.851178], [1.590581, 4.335318, 46.211257], [1.590581, 4.335318, 7.524239], [1.590581, 4.335318, 15.316045], [4.333931, 3.912006, 8.113867], [4.333931, 3.912006, 15.905673], [0.373529, 0.149759, 1.947951], [0.373529, 0.149759, 9.739757], [0.373529, 0.149759, 17.531563], [2.302505, 2.785338, 1.947951], [2.302505, 2.785338, 9.739757], [2.302505, 2.785338, 17.531563], [1.163069, 1.584994, 4.217964], [1.163069, 1.584994, 12.00977], [1.163069, 1.584994, 19.801576], [3.906419, 1.161682, 3.628336], [3.906419, 1.161682, 11.420142], [3.906419, 1.161682, 19.211948], [1.590581, 4.335318, 4.163469], [1.590581, 4.335318, 11.955275], [1.590581, 4.335318, 19.747081], [4.333931, 3.912006, 3.573842], [4.333931, 3.912006, 11.365648], [4.333931, 3.912006, 19.157454], [5.123471, 5.347241, 5.843854], [5.123471, 5.347241, 13.63566], [3.194495, 2.711662, 5.843854], [3.194495, 2.711662, 13.63566], [3.194495, 2.711662, 21.427466], [-0.0, -0.0, 0.0], [-0.0, -0.0, 7.791806], [-0.0, -0.0, 15.583612], [2.7485, 2.7485, 7.791806], [2.7485, 2.7485, 15.583612], [-0.0, -0.0, 3.895903], [-0.0, -0.0, 11.687709], [-0.0, -0.0, 19.479515], [2.7485, 2.7485, 3.895903], [2.7485, 2.7485, 11.687709], [2.7485, 2.7485, 19.479515], [2.793052, 5.320089, 1.947951], [2.793052, 5.320089, 9.739757], [2.793052, 5.320089, 17.531563], [5.485999, 2.513268, 1.947951], [5.485999, 2.513268, 9.739757], [5.485999, 2.513268, 17.531563], [2.703948, 0.176911, 5.843854], [2.703948, 0.176911, 13.63566], [0.011001, 2.983732, 5.843854], [0.011001, 2.983732, 13.63566], [0.011001, 2.983732, 21.427466], [1.215135, 1.533829, 23.050848], [1.215135, 1.533829, 30.758958], [1.215135, 1.533829, 38.467068], [3.987871, 1.239047, 23.388845], [3.987871, 1.239047, 31.096955], [3.987871, 1.239047, 38.805065], [3.987871, 1.239047, 0.034351], [1.509129, 4.257953, 23.320143], [1.509129, 4.257953, 31.028253], [1.509129, 4.257953, 38.736363], [4.281865, 3.963171, 23.65814], [4.281865, 3.963171, 31.36625], [4.281865, 3.963171, 39.07436], [4.281865, 3.963171, 0.303646], [0.20277, 0.241732, 25.281522], [0.20277, 0.241732, 32.989632], [0.20277, 0.241732, 40.697742], [2.465776, 2.592438, 25.281522], [2.465776, 2.592438, 32.989632], [2.465776, 2.592438, 40.697742], [1.215135, 1.533829, 27.512195], [1.215135, 1.533829, 35.220305], [1.215135, 1.533829, 42.928415], [3.987871, 1.239047, 27.174198], [3.987871, 1.239047, 34.882308], [3.987871, 1.239047, 42.590418], [1.509129, 4.257953, 27.2429], [1.509129, 4.257953, 34.95101], [1.509129, 4.257953, 42.65912], [4.281865, 3.963171, 26.904903], [4.281865, 3.963171, 34.613013], [4.281865, 3.963171, 42.321123], [5.29423, 5.255268, 21.427467], [5.29423, 5.255268, 29.135577], [5.29423, 5.255268, 36.843687], [5.29423, 5.255268, 44.551797], [3.031224, 2.904562, 29.135577], [3.031224, 2.904562, 36.843687], [3.031224, 2.904562, 44.551797], [-0.0, -0.0, 23.354494], [-0.0, -0.0, 31.062604], [-0.0, -0.0, 38.770714], [2.7485, 2.7485, 23.354494], [2.7485, 2.7485, 31.062604], [2.7485, 2.7485, 38.770714], [2.7485, 2.7485, -0.0], [-0.0, -0.0, 27.208549], [-0.0, -0.0, 34.916659], [-0.0, -0.0, 42.624769], [2.7485, 2.7485, 27.208549], [2.7485, 2.7485, 34.916659], [2.7485, 2.7485, 42.624769], [2.787889, 5.442069, 25.281522], [2.787889, 5.442069, 32.989632], [2.787889, 5.442069, 40.697742], [0.045407, 2.668527, 25.281522], [0.045407, 2.668527, 32.989632], [0.045407, 2.668527, 40.697742], [2.709111, 0.054931, 21.427467], [2.709111, 0.054931, 29.135577], [2.709111, 0.054931, 36.843687], [2.709111, 0.054931, 44.551797], [5.451593, 2.828473, 29.135577], [5.451593, 2.828473, 36.843687], [5.451593, 2.828473, 44.551797]]}, "structure_after_relaxing_A": {"symbols": ["O", "O", "O", "O", "O", "O", "O", "O", "O", "O", "O", "O", "O", "O", "O", "O", "O", "O", "O", "O", "O", "O", "O", "O", "O", "O", "O", "O", "O", "O", "O", "O", "O", "Ga", "Ga", "Ga", "Ga", "Ga", "Ga", "Ga", "Ga", "Ga", "Ga", "Ga", "La", "La", "La", "Bi", "Bi", "Bi", "La", "La", "Bi", "Bi", "Bi", "O", "O", "O", "O", "O", "O", "O", "O", "O", "O", "O", "O", "O", "O", "O", "O", "O", "O", "O", "O", "O", "O", "O", "O", "O", "O", "O", "O", "O", "O", "O", "O", "O", "O", "O", "O", "O", "O", "O", "Ti", "Ti", "Ti", "Ti", "Ti", "Ti", "Ti", "Ti", "Ti", "Ti", "Ti", "Ti", "Ti", "Sr", "Sr", "Sr", "Ca", "Ca", "Ca", "Sr", "Sr", "Sr", "Sr", "Ca", "Ca", "Ca"], "cell": [[5.497, 0.0, 0.0], [0.0, 5.497, 0.0], [0.0, 0.0, 46.478824]], "positions": [[1.191561, 1.577331, 46.20375], [1.163069, 1.584994, 7.469744], [1.138576, 1.602132, 15.285818], [3.906419, 1.161682, 8.059372], [3.879804, 1.139704, 15.829918], [1.555898, 4.282015, 46.330499], [1.590581, 4.335318, 7.524239], [1.587078, 4.33771, 15.317066], [4.333931, 3.912006, 8.113867], [4.325429, 3.916338, 15.890821], [0.357551, 0.17643, 1.951481], [0.373529, 0.149759, 9.739757], [0.352744, 0.155556, 17.511774], [2.334587, 2.747821, 1.96144], [2.302505, 2.785338, 9.739757], [2.335845, 2.777775, 17.516184], [1.164382, 1.590894, 4.224888], [1.163069, 1.584994, 12.00977], [1.106026, 1.619182, 19.684048], [3.92125, 1.176435, 3.628496], [3.906419, 1.161682, 11.420142], [3.892045, 1.141358, 19.221222], [1.601749, 4.349824, 4.145784], [1.590581, 4.335318, 11.955275], [1.537363, 4.290305, 19.693265], [4.337038, 3.915358, 3.581014], [4.333931, 3.912006, 11.365648], [4.367567, 3.864626, 19.254169], [5.124963, 5.348527, 5.844385], [5.123471, 5.347241, 13.63566], [3.1939, 2.714022, 5.845785], [3.194495, 2.711662, 13.63566], [3.126678, 2.768589, 21.422012], [-0.001527, -0.022753, -0.019779], [0.0, 0.0, 7.791806], [-0.015378, -0.011237, 15.571466], [2.7485, 2.7485, 7.791806], [2.766854, 2.750493, 15.576122], [0.000849, -8.6e-05, 3.896591], [0.0, 0.0, 11.687709], [0.004424, 0.0237, 19.471509], [2.747753, 2.754746, 3.898309], [2.7485, 2.7485, 11.687709], [2.730761, 2.723136, 19.480897], [2.788035, 5.339898, 1.947943], [2.793052, 5.320089, 9.739757], [2.796227, 5.310208, 17.539946], [5.473449, 2.500924, 1.943859], [5.485999, 2.513268, 9.739757], [5.558517, 2.476813, 17.51007], [2.702446, 0.177727, 5.843807], [2.703948, 0.176911, 13.63566], [0.003995, 2.979976, 5.84257], [0.011001, 2.983732, 13.63566], [-0.047414, 3.050332, 21.216141], [1.278043, 1.465641, 23.11629], [1.215135, 1.533829, 30.758958], [1.231622, 1.556532, 38.468609], [4.02927, 1.242733, 23.519155], [3.987871, 1.239047, 31.096955], [4.004151, 1.255924, 38.836076], [3.950796, 1.224812, 0.260798], [1.515817, 4.220936, 23.235272], [1.509129, 4.257953, 31.028253], [1.53089, 4.275575, 38.711106], [4.267587, 3.965518, 23.666515], [4.281865, 3.963171, 31.36625], [4.301604, 3.973318, 39.077173], [4.257982, 3.956177, 0.35096], [0.254479, 0.185882, 25.29729], [0.20277, 0.241732, 32.989632], [0.236152, 0.204765, 40.698387], [2.442594, 2.647123, 25.293617], [2.465776, 2.592438, 32.989632], [2.433366, 2.627913, 40.701173], [1.238912, 1.553633, 27.521602], [1.215135, 1.533829, 35.220305], [1.197123, 1.52123, 42.928003], [4.016689, 1.251645, 27.143958], [3.987871, 1.239047, 34.882308], [3.971842, 1.214686, 42.509152], [1.538548, 4.276683, 27.292214], [1.509129, 4.257953, 34.95101], [1.510689, 4.234425, 42.749114], [4.310924, 3.975011, 26.915083], [4.281865, 3.963171, 34.613013], [4.272739, 3.928357, 42.325721], [5.221019, 5.31524, 21.430079], [5.289078, 5.266148, 29.140957], [5.29423, 5.255268, 36.843687], [5.221268, 5.305224, 44.540547], [3.048967, 2.897327, 29.141932], [3.031224, 2.904562, 36.843687], [3.102761, 2.792351, 44.564812], [0.002847, 0.100267, 23.381084], [0.0, 0.0, 31.062604], [-0.033737, -0.055387, 38.796335], [2.768499, 2.817676, 23.375416], [2.7485, 2.7485, 31.062604], [2.694849, 2.718727, 38.750281], [2.70169, 2.751747, -0.055808], [-0.052786, -0.039865, 27.20922], [0.0, 0.0, 34.916659], [0.010612, 0.067372, 42.67158], [2.674924, 2.740221, 27.226679], [2.7485, 2.7485, 34.916659], [2.787051, 2.793319, 42.589883], [2.765165, 5.450514, 25.293826], [2.787889, 5.442069, 32.989632], [2.76975, 5.43081, 40.692661], [-0.001055, 2.656694, 25.285589], [0.045407, 2.668527, 32.989632], [0.01372, 2.628776, 40.685658], [2.710424, 0.14493, 21.41615], [2.705005, 0.058523, 29.146054], [2.709111, 0.054931, 36.843687], [2.723855, 0.104202, 44.547324], [5.433795, 2.81818, 29.145569], [5.451593, 2.828473, 36.843687], [5.511635, 2.915052, 44.527768]]}}, "run_times": ["r²SCAN relaxation of a strained layer in the DFT code, 4 runs (20 atoms): 49 to 73 s each on 16 vCPUs (AMD EPYC, Intel Xeon).", "r²SCAN bands and permittivity of a strained layer in the DFT code, 2 runs (20 atoms): 79 to 192 s each on 16 vCPUs (AMD EPYC, Intel Xeon).", "r²SCAN, HSE06, dielectric-dependent hybrid and spin–orbit levels of a strained layer in the DFT code, 2 runs (20 atoms): 111 to 143 s each on 16 vCPUs (AMD EPYC).", "r²SCAN relaxation of the superlattice (120 atoms): 457 s on 16 vCPUs (Intel Xeon)."]}